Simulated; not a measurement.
{"title": "Diffusion of Pt through NbSi₂, by Si vacancies", "series": ["Guests in NbSi₂, on the Si site", "Pt in silicides, on a non-metal's site"], "method": "Plane-wave PAW DFT in our DFT code, in a neutral periodic cell of the ideal crystal, of fixed size, at 0 K, with no zero-point energy or spin–orbit coupling. The learned potential PET-OMat-S 1.0 proposed starting structures, and gives none of the values. r²SCAN relaxed them with quicker settings: a 2×2×2 k-mesh, a smearing of 0.2 eV, coarser grids, larger cores for a host's late metals, and plane waves that fade out around 390 eV. r²SCAN's energies are single points at those structures, on a 5×5×5 mesh (interpolated from a coarser one) with that cutoff at 570 eV and a search for lower electronic and magnetic states, and are extrapolated from a smearing of 0.1 eV to none. PBEsol, RPBE and optB86b-vdW gave single points on the coarse mesh, with spin only where r²SCAN has moments and with those structures stretched to each one's own lattice, and take r²SCAN's correction for the mesh.", "search": "The potential found 29 forms and tried 87 paths between them. r²SCAN then made 19 relaxations, screened the saddles that could matter by single points, and made 8 climbing-image elastic bands, from bent starts. No saddle's vibrations were calculated. The search allows one vacancy, within 5.5 Å of the guest, and at most one host atom on a wrong site, so it leaves out clusters of vacancies. This is diffusion through the perfect lattice, while in a real film grain boundaries are often much faster.", "definitions": "The migration barrier is the highest saddle of the lowest path found on which the guest can travel without end, over the defect's lowest form. The pair has to travel as a whole, so the vacancy must also get round the guest, or leave it and come back. A binding energy is positive where the two attract. The activation energies are the highest saddle over the lone guest on its site, with and without the cost of making the vacancy, and hold at low temperature while few guests are paired. But where a vacancy costs less than the binding energy, most guests on these sites are paired in equilibrium, so the one with equilibrium vacancies counts from the pair, and equals the migration barrier. Clusters aren't allowed for. A guest that prefers another sort of site has to pay that difference too. A removed host atom goes to a reservoir at either of two limits. Each is where the host meets that pure element (body-centred cubic Nb; diamond-cubic Si) or, if that comes first, where the other element's vacancies cost nothing. Each method has its own limits, which are named as in r²SCAN. These are outer bounds, which ignore antisites, the host's other compounds and any that the guest would form. A relaxation volume is by how much the defect would swell the crystal at a fixed shape (which the bulk modulus also assumes), and directions are on the conventional cell's three axes.", "known_errors": "Against measurements, the main method's activation energies with equilibrium vacancies, taken at a pure element's chemical potential or midway between the two and not at these records' narrower limits, were 51% off on average (2.25 eV, and at worst 101% too high, for Mo in MoSi₂) for 10 cases in TiC, ZrC, NbC, NiAl, MoSi₂, TiSi₂, CoSi₂ and TiN, and 9 were too high. That misses our mark for the values. The other functionals erred alike. The cell's size and the search's limits explain a part. The rest, which wasn't tested, is probably that real samples are off stoichiometry, and diffuse by clusters of defects or along boundaries. So diffusion in a real film may be many decades faster. The barrier wasn't checked apart from the other terms. In tests, a final mesh 1.6 times as dense moved 9 barriers by 0.01 eV on average (0.4% of their size, and 0.03 eV at most), and 21 vacancies' formation energies by 0.03 eV on average (1.4% of their size, and 0.13 eV at most). Cells of twice the size moved 14 barriers by 0.09 eV on average (3.0% of their size, and 0.39 eV at most), and 12 vacancies' formation energies by 0.07 eV on average (2.3% of their size, and 0.29 eV at most). VASP in our DFT code's place moved 7 barriers by 0.01 eV on average (0.3% of their size, and 0.02 eV at most), and 4 vacancies' formation energies by 0.01 eV on average (0.3% of their size, and 0.02 eV at most). The search can miss a lower path or form. Of 53 routes that a test searched again, twice as hard and with other potentials, 4 ended with a saddle or a resting form over 0.1 eV lower, and 2 with one that much higher, by up to 23% of the barrier. Binding energies are less sure in proportion. The denser mesh moved 7 of them by 0.03 eV on average (9% of their size, and 0.06 eV at most), and the larger cells moved 10 by 0.04 eV (10%, and 0.14 eV at most).", "host": {"name": "NbSi₂", "structure": "CrSi₂ type", "space_group": "P6_222 (180)", "r²SCAN lattice constants, Å": [4.795, 4.795, 6.582], "r²SCAN bulk modulus, GPa": 185, "supercell": "162 sites, at least 13.16 Å from their images", "formation energy, eV per atom": {"r²SCAN": -0.53, "PBEsol": -0.66, "RPBE": -0.53, "optB86b-vdW": -0.53}, "r²SCAN mean Bader charges, e": {"Nb": 0.9, "Si": -0.45}, "r²SCAN chemical potentials, in eV from the pure elements'": {"Nb-rich": {"Nb": 0.0, "Si": -0.8}, "Si-rich": {"Nb": -1.6, "Si": 0.0}}}, "values": {"migration barrier, eV": {"r²SCAN": 1.09, "PBEsol": 0.91, "RPBE": 0.88, "optB86b-vdW": 0.84}, "vacancy's formation energy, eV": {"against pure Si": {"r²SCAN": 2.43, "PBEsol": 2.77, "RPBE": 2.29, "optB86b-vdW": 2.43}, "Nb-rich": {"r²SCAN": 1.63, "PBEsol": 1.78, "RPBE": 1.5, "optB86b-vdW": 1.63}, "Si-rich": {"r²SCAN": 2.43, "PBEsol": 2.77, "RPBE": 2.29, "optB86b-vdW": 2.43}}, "activation energy with equilibrium vacancies, eV": {"Nb-rich": {"r²SCAN": 2.19, "PBEsol": 2.38, "RPBE": 2.03, "optB86b-vdW": 2.16}, "Si-rich": {"r²SCAN": 2.99, "PBEsol": 3.36, "RPBE": 2.82, "optB86b-vdW": 2.95}}, "binding energy of the lowest pair, eV": {"r²SCAN": 0.52, "PBEsol": 0.32, "RPBE": 0.36, "optB86b-vdW": 0.32}, "activation energy at a fixed concentration of vacancies, eV": {"r²SCAN": 0.56, "PBEsol": 0.59, "RPBE": 0.53, "optB86b-vdW": 0.52}, "r²SCAN binding energy of a pair 5.47 Å apart, partly with the quicker settings, eV": -0.03, "the path's highest hop that moves the guest": {"in which": "the guest moves 2.36 Å", "its top over the lowest pair, eV": {"r²SCAN": 0.84, "PBEsol": 0.79, "RPBE": 0.75, "optB86b-vdW": 0.75}}, "directions": "That barrier is for travel along [0 0 1] or any equivalent. A vacancy that goes further than 5.5 Å from the guest wasn't tried, and might open more directions at that barrier.", "migration barrier in all three dimensions (an upper bound), eV": {"r²SCAN": 1.17, "PBEsol": 1.07, "RPBE": 1.03, "optB86b-vdW": 1.0}, "agreement": "r²SCAN, PBEsol, RPBE and optB86b-vdW put the migration barrier from 0.84 to 1.09 eV, a spread of 23% of r²SCAN's value."}, "rates": {"about": "Each is log₁₀ of a rate in s⁻¹, as ν exp(−E/kT) with that functional's energy. ν is 4.3 THz, the frequency in a sine-shaped well of the limiting hop's r²SCAN height, length and mass. That leaves out the entropy and the number of equivalent hops, which can add two or more decades, and an error of 0.1 eV is 0.75 decades at 400 °C.", "one pair's passages over the highest saddle": {"100 °C": {"r²SCAN": -2.0, "PBEsol": 0.3, "RPBE": 0.7, "optB86b-vdW": 1.3}, "400 °C": {"r²SCAN": 4.5, "PBEsol": 5.8, "RPBE": 6.0, "optB86b-vdW": 6.4}, "800 °C": {"r²SCAN": 7.5, "PBEsol": 8.3, "RPBE": 8.5, "optB86b-vdW": 8.7}}}, "the lowest form, in r²SCAN": {"form": "The guest lies off the sites, 1.31 Å from the nearest. Empty sites: Si (1.3 Å from the guest), Si (1.3 Å from the guest).", "guest's nearest atoms' distances, Å": {"Si": [2.53, 2.53, 2.55, 2.55], "Nb": [2.61, 2.61, 3.2, 3.2, 3.22, 3.22]}, "guest's Bader charge, e": -1.24, "guest's Bader volume, Å³": 21.9, "guest's moment, μB": 0.0, "relaxation volume, Å³": 1.4, "atoms around the guest (x y z from it, Å)": "Si 1.17 -0.73 -2.13; Si -1.17 0.73 -2.13; Si -0.04 1.37 2.15; Si 0.04 -1.37 2.15; Nb 1.30 -2.26 0.02; Nb -1.31 2.26 0.02; Nb 1.16 2.07 -2.14; Nb -1.16 -2.08 -2.14; Nb 2.37 -0.03 2.17; Nb -2.38 0.03 2.17"}, "the highest saddle, in r²SCAN": {"on a hop in which": "an atom of Si moves 2.62 Å", "that atom's nearest atoms' distances, Å": {"Nb": [2.46, 2.48], "Pt": [2.47], "Si": [2.63, 2.77, 2.82]}, "guest's nearest atoms' distances, Å": {"Si": [2.47, 2.53, 2.55, 2.78, 2.79, 3.16], "Nb": [2.68, 2.76, 2.77, 2.8, 2.95]}, "guest's Bader charge, e": -1.38, "guest's Bader volume, Å³": 19.6, "guest's moment, μB": 0.0, "relaxation volume, Å³": 6.0, "atoms around the guest (x y z from it, Å)": "Si -2.16 -0.68 -0.97; Si -1.07 0.65 2.20; Si 0.08 -1.35 -2.16; Nb 0.11 1.49 -2.23; Nb 1.35 -0.65 2.32; Nb 0.10 -2.77 0.06; Si 2.48 -1.24 0.03; Si 0.17 2.78 0.07; Nb -2.33 1.55 0.12; Nb 2.56 1.46 0.05; Si -1.07 -1.95 2.24; Si 2.57 0.04 -2.15; Si 1.32 2.19 2.24"}, "path": {"about": "Energies here are r²SCAN's with the quicker settings, over form A, which is the lowest with the final ones. These hops can be repeated without end, and each round advances the guest by 2.19 Å along [0 0 1] on average.", "forms": {"A": {"energy, eV": 0.0, "form": "The guest lies off the sites, 1.31 Å from the nearest. Empty sites: Si (1.3 Å from the guest), Si (1.3 Å from the guest)."}, "B": {"energy, eV": 0.34, "form": "The guest is on a site of Si, 0.18 Å from its centre. Empty site: Si (2.5 Å from the guest)."}, "C": {"energy, eV": 0.33, "form": "The guest is on a site of Si, 0.18 Å from its centre. Empty site: Si (3.0 Å from the guest)."}, "D": {"energy, eV": 0.36, "form": "The guest is on a site of Si, 0.1 Å from its centre. Empty site: Si (2.5 Å from the guest)."}}, "hops": [{"from": "A", "to": "B", "in which": "the guest moves 1.14 Å", "top, eV": 0.36}, {"from": "B", "to": "C", "in which": "an atom of Si moves 2.62 Å", "top, eV": 1.07}, {"from": "C", "to": "D", "in which": "an atom of Si moves 2.64 Å", "top, eV": 0.75}, {"from": "D", "to": "D", "in which": "the guest moves 2.36 Å", "top, eV": 0.9}, {"from": "D", "to": "C", "in which": "an atom of Si moves 2.64 Å", "top, eV": 0.75}, {"from": "C", "to": "B", "in which": "an atom of Si moves 2.62 Å", "top, eV": 1.07}, {"from": "B", "to": "A", "in which": "the guest moves 1.14 Å", "top, eV": 0.36}]}, "run_times": ["r²SCAN relaxation of the perfect supercell, in our DFT code (162 atoms): 75 s on 16 vCPUs (AMD EPYC).", "r²SCAN single points at the full cutoff, on the fine mesh with a search for lower electronic states, and on the coarse mesh, in our DFT code, 8 runs (161 to 162 atoms): 45 to 52 s each on one H100.", "single points in PBEsol, RPBE, optB86b-vdW, in our DFT code, 4 runs (161 to 162 atoms): 12 to 42 s each on one H100.", "relaxations of a reference crystal or molecule in each functional, in our DFT code, 8 runs (1 to 9 atoms): 7 to 84 s each on 8 vCPUs (AMD EPYC, AMD EPYC 9755, Intel Xeon Platinum 8375C).", "a search for forms and paths with the learned potential PET-OMat-S 1.0, which only proposes structures (161 atoms): 542 s on 8 vCPUs (Intel Xeon).", "a stretch of the search for the lowest path, which is many r²SCAN relaxations and elastic bands, in our DFT code (161 atoms): 196 s on one H100.", "a search for single sites' forms with the learned potential PET-OMat-S 1.0, which only proposes structures, 2 runs (161 to 162 atoms): 51 to 357 s each on 4 vCPUs (AMD EPYC, Intel Xeon).", "r²SCAN relaxations of one site, in our DFT code, 2 runs (161 to 162 atoms): 162 to 742 s each on 8 vCPUs (AMD EPYC, AMD EPYC 9755)."]}